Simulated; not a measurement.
{"formula": "Rb2(AsF6)F2", "space_group": "C2/m", "property": "Bader charges", "method": {"name": "r²SCAN, with Bader's analysis of the density", "program": "our DFT code", "known_error": "In our tests on over 100 crystals, our DFT code's and VASP's mean charges of an element differed by 0.01 e in the median, and by about 0.3 e at most, in perchlorates, where our DFT code's match a calculation with all the electrons."}, "notes": ["Sites are numbered by element in the order of the structure's list, and are given only where an element's atoms differ by 0.05 e or more.", "A Bader charge is not an oxidation state: in a salt it's usually smaller, and in an alloy it also counts how the atoms share the space.", "Our own script averages the atoms' charges, and gives any maximum of the density on a bond between two like atoms of a non-metal or metalloid to those atoms.", "The remaining notes are on the crystal's structure and ground state.", "Where the moments lie on non-metals, the gap in r²SCAN can be far narrower than a hybrid functional's.", "r²SCAN can choose the wrong magnetic order, or give one to a crystal that really has none."], "caution": "The crystal's structure or ground state is in some doubt; see the notes after the results.", "structure": {"cell": {"a": 11.255, "b": 8.091, "c": 5.067, "beta": 113.43}, "sites": [["Rb", "4i", 0.3248, 0, 0.7049], ["As", "2a", 0, 0, 0], ["F", "4i", 0.0937, 0, 0.8002], ["F", "4i", 0.4315, 0, 0.3036], ["F", "8j", 0.1001, 0.1521, 0.2235]], "relaxed_in": "r²SCAN", "starting_structure": "a calculated one from the Alexandria database"}, "values": {"mean_charges_e": {"Rb": 0.94, "As": 3.27, "F": -0.64}, "charges_of_unlike_sites_e": {"F1": -0.7, "F2": -0.46, "F3": -0.71}, "mean_basin_volumes_Å3": {"Rb": 26.2, "As": 5.0, "F": 16.5}}, "ground_state": {"method": "r²SCAN", "program": "our DFT code", "energy_above_hull_meV_per_atom": 44, "magnetic_order": "ferromagnetic", "kind_of_order_is_decided_in_this_method": false}, "notes_on_the_results": {"notes": ["The basins leave out 10% of the cell, where the density is under 0.001 electrons per bohr³.", "The remaining notes are on the crystal's structure and ground state.", "The magnetic order is undecided, since the lowest states are too close to rank with confidence."]}, "run_times": {"this_property": ["Our DFT code, r²SCAN single point with Bader charges (11 atoms, 256 k-points, spin-polarised): 23 s on 16 vCPUs (Intel Xeon)."]}}